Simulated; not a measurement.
{"formula": "C14H15N3O3", "space_group": "P-1", "property": "spin–orbit splittings at the band edges", "method": {"name": "r²SCAN with spin–orbit coupling", "program": "dft", "known_error": "In our tests on 11 semiconductors with no atom heavier than tellurium, r²SCAN's split-off energies were typically 5% under the measured ones (in Carrier and Wei, arXiv:cond-mat/0403409), while its gaps are usually too narrow, and its spin splittings have had only one test against measurement (Sakano et al., arXiv:1205.3005)."}, "notes": ["The bands, and so the gap, were made self-consistent with spin–orbit coupling, with no atom moved.", "The crystal has an inversion, which with time reversal keeps every level twofold, so no band's spins are split.", "Coordinates of k are in the reciprocal axes of the conventional cell.", "The remaining notes are on the crystal's structure and ground state.", "In a crystal of molecules, the gap in r²SCAN+rVV10 was typically 35 to 45% narrower than by G₀W₀ in our tests."], "values": {"r²SCAN_gap_without_the_coupling_eV": 2.39, "r²SCAN_gap_with_the_coupling_eV": 2.39, "valence_top_at": "zone-boundary point k = (0, 0, 0.5)", "conduction_bottom_at": "zone-boundary point k = (0.5, 0, 0)", "valence_spin_splitting_meV": 0, "valence_spin_splitting_coefficient_α_eV_Å": 0, "conduction_spin_splitting_meV": 0, "conduction_spin_splitting_coefficient_α_eV_Å": 0}, "structure": {"cell": {"a": 8.645, "b": 8.735, "c": 8.847, "alpha": 80.19, "beta": 84.98, "gamma": 67.22}, "sites": [["C", "2i", 0.0501, 0.0935, 0.1988], ["C", "2i", 0.1123, 0.1144, 0.3293], ["C", "2i", 0.1385, 0.099, 0.0596], ["C", "2i", 0.1672, 0.5716, 0.0989], ["C", "2i", 0.1698, 0.6041, 0.3494], ["C", "2i", 0.2549, 0.1194, 0.6172], ["C", "2i", 0.2595, 0.1471, 0.3244], ["C", "2i", 0.2837, 0.1315, 0.0506], ["C", "2i", 0.3022, 0.6203, 0.0605], ["C", "2i", 0.3061, 0.6542, 0.3227], ["C", "2i", 0.3197, 0.172, 0.4636], ["C", "2i", 0.3432, 0.1607, 0.1802], ["C", "2i", 0.3634, 0.7026, 0.454], ["C", "2i", 0.3729, 0.6628, 0.1735], ["H", "2i", 0.0675, 0.9245, 0.7947], ["H", "2i", 0.0428, 0.1104, 0.4369], ["H", "2i", 0.1059, 0.4579, 0.7464], ["H", "2i", 0.0924, 0.0807, 0.9568], ["H", "2i", 0.1371, 0.2149, 0.6496], ["H", "2i", 0.1107, 0.5379, 0.0117], ["H", "2i", 0.1146, 0.5974, 0.4641], ["H", "2i", 0.2168, 0.5654, 0.6984], ["H", "2i", 0.2345, 0.004, 0.6161], ["H", "2i", 0.3454, 0.0954, 0.7051], ["H", "2i", 0.3521, 0.1391, 0.943], ["H", "2i", 0.3497, 0.6267, 0.9433], ["H", "2i", 0.4028, 0.3204, 0.6515], ["H", "2i", 0.4766, 0.7034, 0.1431], ["H", "2i", 0.4956, 0.2281, 0.2645], ["O", "2i", 0.2206, 0.4558, 0.7489], ["O", "2i", 0.2795, 0.7244, 0.5748], ["O", "2i", 0.4795, 0.2003, 0.1626], ["N", "2i", 0.1006, 0.5642, 0.241], ["N", "2i", 0.4338, 0.2364, 0.443], ["N", "2i", 0.4902, 0.2722, 0.5669]], "relaxed_in": "r²SCAN+rVV10", "starting_structure": "a measured one from the Crystallography Open Database"}, "ground_state": {"method": "r²SCAN+rVV10", "program": "dft", "energy_above_hull_meV_per_atom": 205, "magnetic_order": "none"}, "notes_on_the_results": {"notes": ["Without the coupling, neither edge is a threefold level that lies clear of the other bands, so no split-off energy is given.", "The remaining notes are on the crystal's structure and ground state.", "Its volume ends 9% smaller than in the measured structure from which it began. The calculation leaves out thermal and zero-point expansion."]}, "run_times": {"this_property": ["r²SCAN single point, 2 runs (70 atoms): 13 s (3×3×3 k-mesh) and 23 s (80 k-points) on 16 vCPUs (Intel Xeon).", "r²SCAN single point with band energies, 2 runs (70 atoms, 3×3×3 k-mesh): 33 s (bands at 31 k-points) and 41 s (bands at 77 k-points) on 16 vCPUs (Intel Xeon).", "r²SCAN+SOC single point with band energies (70 atoms, 3×3×3 k-mesh, with a search for the band edges over many further k-points): 71 s on 16 vCPUs (Intel Xeon).", "Together these used 48 vCPU-minutes."]}}